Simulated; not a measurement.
{"formula": "Ca8Mg2Pt", "space_group": "C2/m", "property": "electric field gradients and quadrupole couplings", "method": {"name": "r²SCAN", "program": "dft", "known_error": "These runs use's own PAW data, which differ from the ground state's."}, "notes": ["The gradients are for atoms at rest. Vzz is the tensor's principal value of largest size. A coupling is the size of eQVzz/h, for the isotope's tabulated quadrupole moment Q (Stone, IAEA, INDC(NDS)-0833, 2021). A site's number counts its element's sites in the structure's order.", "Spin–orbit coupling is left out, which can move the gradients at and beside Pt. In our tests it moved some heavy elements' by next to nothing, and Bi's in Bi₂Se₃ by over half.", "We haven't compared a gradient at Pt with measurement, so the known error doesn't cover it."], "caution": "Some of these results are doubtful; see the notes after them.", "values": {"sites": {"Ca1": {"Vzz_1e21_V_per_m2": -1.87, "asymmetry": 0.05, "isotope": "43Ca", "quadrupole_coupling_size_MHz": 1.85, "highest_NQR_line_MHz": 0.396}, "Ca2": {"Vzz_1e21_V_per_m2": -2.17, "asymmetry": 0.28, "isotope": "43Ca", "quadrupole_coupling_size_MHz": 2.14, "highest_NQR_line_MHz": 0.455}, "Ca3": {"Vzz_1e21_V_per_m2": 0.46, "asymmetry": 0.66, "isotope": "43Ca", "quadrupole_coupling_size_MHz": 0.452, "highest_NQR_line_MHz": 0.092}, "Ca4": {"Vzz_1e21_V_per_m2": -1.23, "asymmetry": 0.78, "isotope": "43Ca", "quadrupole_coupling_size_MHz": 1.21, "highest_NQR_line_MHz": 0.242}, "Mg": {"Vzz_1e21_V_per_m2": -0.47, "asymmetry": 0.9, "isotope": "25Mg", "quadrupole_coupling_size_MHz": 2.29, "highest_NQR_line_MHz": 0.615}, "Pt": {"Vzz_1e21_V_per_m2": -23.7, "asymmetry": 0.23, "Vzz_axis": "along b"}}}, "structure": {"cell": {"a": 19.445, "b": 5.695, "c": 7.212, "beta": 110.12}, "sites": [["Ca", "4i", 0.0912, 0, 0.4099], ["Ca", "4i", 0.1391, 0, 0.9515], ["Ca", "4i", 0.2913, 0, 0.7146], ["Ca", "4i", 0.4844, 0, 0.2121], ["Mg", "4i", 0.3186, 0, 0.2749], ["Pt", "2a", 0, 0, 0]], "relaxed_in": "r²SCAN", "starting_structure": "a calculated one from the Alexandria database"}, "ground_state": {"method": "r²SCAN", "program": "dft", "energy_above_hull_meV_per_atom": 59, "magnetic_order": "none"}, "notes_on_the_results": {"notes": ["By Löwdin's projections in the DFT code, Pt's d orbitals hold 9.18 electrons, and dxy + dx²−y² − (dxz + dyz)/2 − dz² is −0.02, with z along the axis of Vzz. These counts move charge from anions to cations, so they compare only between sites with like neighbours, and to about 0.03 electron. A positive imbalance makes Vzz more positive, but uneven p orbitals, which aren't counted, often outweigh it.", "The gradient at Pt is what is left of large parts that cancel.", "At Ca1, Ca2, Ca3, Ca4 and Mg, a coarser mesh of k-points may change the gradient by up to a quarter, or by 0.04 × 10²¹ V/m² where it is small.", "Where the asymmetry is near 1, Vzz's sign and axis say little."]}, "run_times": {"this_property": ["r²SCAN single point with electric field gradients (11 atoms, 540 k-points): 1.9 min on 4 vCPUs (Intel Xeon).", "r²SCAN single point with electric field gradients on a coarser k-mesh as a check (11 atoms, 243 k-points): 2.0 min on 4 vCPUs (Intel Xeon).", "r²SCAN single point (11 atoms, 243 k-points): 14 s on 16 vCPUs (AMD EPYC).", "Together these used 19 vCPU-minutes."]}}